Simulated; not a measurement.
{"guest": "C", "face": "RuAl(100)", "about": "C in place of Ru, from the face inwards. That bears on whether it gathers at the face of a growing film of RuAl, or is buried in it. The face was cut from the crystal with a = 2.99 Å, with Al outermost.", "method": "Plane-wave PAW DFT in VASP 6.6.1, with its usual datasets at 450 eV. rev-vdW-DF2 made the structures, from the proposals of the learned potential PET-MAD. RPBE, BEEF-vdW and r²SCAN+rVV10 are single points on those, with all lengths scaled to each one's own lattice. The face is an ideal one, in a small cell with no other defect, and energies are electronic unless they say otherwise. The slab is Al40Ru32, 11.8 Å thick with its lowest 24 atoms held, in a cell of 0.72 nm² by 25.5 Å. Its k-mesh is 3×3 for structures and 4×4 shifted for energies, which are extrapolated from a Gaussian smearing of 0.2 eV, and have a dipole correction. The slab's runs have no spin, and each state was tested for a magnet from one start in rev-vdW-DF2. Against rev-vdW-DF2's, lengths are +1.0% in RPBE, +0.6% in BEEF-vdW, -0.4% in r²SCAN+rVV10. The guest is counted from CH4 less 2 H2, in the gas, and the atom that it replaces from solid Ru, which needn't be in equilibrium with this compound.", "search": "One Ru atom was replaced in each of 2 of its planes. At each site, PET-MAD relaxed 32 starts up to 1.5 Å off the site, and DFT the lowest one or two that stayed within 2.4 Å of it and left the other atoms on theirs. Any structure in which whole planes of the film had slid was set aside, even if lower, since these values are for the unfaulted film. The guest may be lower between the atoms, on top of the face, or where a neighbour has filled the site, none of which is sought here, and nor is any barrier.", "known_errors": ["Our check against measurements, mostly quoted ones, had only lone atoms in pure metals, with no halogen and only two on a lattice site. It added the interstitials' zero-point energies. For the deepest H's energy against the enthalpy of solution in the bulk, in 14 cases (H), rev-vdW-DF2 was off by a mean 0.11 eV (24% of their mean size), and by 21% in the changes between them, which met our mark. The first figure is 42% in RPBE, 52% in BEEF-vdW and 23% in r²SCAN+rVV10. For the face's state against the deepest, beside the enthalpy of segregation, in 15 cases (C, S, Si and H), rev-vdW-DF2 was off by a mean 0.29 eV (23% of their mean size), and by 56% in the changes between them, which missed our mark. The first figure is 25% in RPBE, 25% in BEEF-vdW and 30% in r²SCAN+rVV10. Those on a lattice site were off by 0.70 eV (50%) and 0.75 eV (79%), against measurements that we had marked beforehand as weak.", "In random samples, the differences between a case's states and tops moved by a mean 0.01 eV (1% of their mean size) and at most 0.10 eV, in 174 cases, with two more k-points each way in rev-vdW-DF2. Lone atoms' formation energies then moved by a mean 0.01 eV (1% of their mean size) and at most 0.14 eV, in 171 cases. The Bader charges' grid wasn't tested.", "Our DFT code, a second code with its own datasets, differed on the energies between states and tops by a mean 0.02 eV (1% of their mean size) and at most 0.14 eV, in 122 cases, and in r²SCAN+rVV10 by a mean 0.02 eV (1% of their mean size) and at most 0.15 eV, in 122 cases. It didn't repeat the formation energies.", "On lattice sites, a larger slab moved those differences in rev-vdW-DF2 by a mean 0.11 eV (13% of their mean size) and at most 0.53 eV, in 18 cases, and the formation energies by a mean 0.09 eV (5% of their mean size) and at most 0.59 eV, in 20 cases.", "Between the atoms, a larger slab moved those differences in rev-vdW-DF2 by a mean 0.08 eV (4% of their mean size) and at most 0.37 eV, in 9 cases, and the formation energies by a mean 0.05 eV (4% of their mean size) and at most 0.20 eV, in 9 cases.", "With three times the starts, on the same potential, 1 of 119 states and 1 of 15 tops were new or over 0.05 eV lower."], "sites": [{"site_under_the_outermost_atoms_Å": 1.3, "the_guest_lies": "beside or over the vacancy, rather than in it", "formation_energy_eV": {"rev-vdW-DF2": 3.85, "RPBE": 4.22, "BEEF-vdW": 4.05, "r²SCAN+rVV10": 4.34, "range": "0.49 eV, 12% of their mean size", "signs": "agree"}, "energy_over_that_at_4.3_Å_eV": {"rev-vdW-DF2": -0.01, "RPBE": 0.06, "BEEF-vdW": -0.15, "r²SCAN+rVV10": 0.12, "range": "0.27 eV, of values near zero", "signs": "differ"}, "in_rev-vdW-DF2": {"move_off_the_site_Å": 1.98, "height_over_the_clean_face's_outermost_atoms_Å": 0.72, "nearest_neighbours_Å": {"Al": [2.02, 2.02, 2.02, 2.02]}, "bader_charge_e": -2.62, "largest_move_of_a_film_atom_Å": 0.24, "it_and_its_neighbours_Å": "C 0.00 0.00 0.72; Al 0.00 1.88 -0.03; Al 1.88 0.00 -0.03; Al 0.00 -1.88 -0.03; Al -1.88 0.00 -0.03"}}, {"site_under_the_outermost_atoms_Å": 4.3, "the_guest_lies": "beside or over the vacancy, rather than in it", "formation_energy_eV": {"rev-vdW-DF2": 3.86, "RPBE": 4.16, "BEEF-vdW": 4.19, "r²SCAN+rVV10": 4.22, "range": "0.36 eV, 9% of their mean size", "signs": "agree"}, "in_rev-vdW-DF2": {"move_off_the_site_Å": 2.19, "height_over_the_clean_face's_outermost_atoms_Å": -5.84, "nearest_neighbours_Å": {"Al": [1.93, 1.93], "Ru": [1.94, 1.95, 2.0]}, "bader_charge_e": -1.41, "largest_move_of_a_film_atom_Å": 0.43, "it_and_its_neighbours_Å": "C 0.00 0.00 -5.84; Al -1.30 1.42 -5.73; Al 1.42 -1.30 -5.73; Ru 1.03 1.03 -7.13; Ru -0.91 -0.91 -4.38; Ru -1.00 -1.00 -7.25"}}], "run_times": ["rev-vdW-DF2 single points on a crystal at several volumes in VASP, 2 runs (2 atoms): 370 to 379 s each on 16 vCPUs (AMD EPYC).", "RPBE single points on a crystal at several volumes in VASP, 2 runs (2 atoms): 29 to 45 s each on 16 vCPUs (AMD EPYC).", "BEEF-vdW single points on a crystal at several volumes in VASP, 2 runs (2 atoms): 378 to 384 s each on 16 vCPUs (AMD EPYC).", "r²SCAN+rVV10 single points on a crystal at several volumes in VASP, 2 runs (2 atoms): 96 to 132 s each on 16 vCPUs (AMD EPYC).", "a search with the learned potential PET-MAD, 3 runs (72 atoms): 42 to 65 s each on 16 vCPUs (AMD EPYC).", "rev-vdW-DF2 relaxation of a slab in VASP, with the learned potential PET-MAD choosing the steps, 5 runs (72 atoms): 724 to 1,344 s each on 16 vCPUs (AMD EPYC, Intel Xeon).", "rev-vdW-DF2 single point on a slab in VASP, with Bader's charges by critic2, 4 runs (72 atoms): 734 to 920 s each on 16 vCPUs (AMD EPYC).", "RPBE, BEEF-vdW and r²SCAN+rVV10 single points on a slab in VASP, 3 runs (72 atoms): 2,734 to 4,000 s each on 16 vCPUs (AMD EPYC, Intel Xeon).", "rev-vdW-DF2 test for spin in VASP, 3 runs (72 atoms): 1,980 to 2,797 s each on 16 vCPUs (AMD EPYC).", "rev-vdW-DF2 relaxation of a molecule, and its single points in four functionals, in VASP, 2 runs (2 to 5 atoms): 132 to 153 s each on 16 vCPUs (AMD EPYC)."]}